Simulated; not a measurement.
{"series": "On fluorinated monoclinic ZrO₂(-111), with 18.0 F per nm², one Zr atom takes one Cl after another", "what_changes": "their number", "about": "These values are gathered from the members' own records, and the series may have further members that aren't given here. A pair of members is compared in the methods that have both. The methods disagree on it if two put it in opposite orders, each by more than any stated margin, and it's otherwise too close to tell if one is within that margin. Signs are counted likewise. A percentage is null where the mean size is within the margin. Agreement between methods doesn't show that they're right.", "quantities": [{"quantity": "the energy to take up the last ligand from its acid, in eV", "methods_and_checks": ["A model of a step in thermal atomic layer etching. Materials and reagents are varied systematically, so this pair needn't be a known or workable etch. Each value is the energy of its equation's right side less the left, so a large positive one is a very unfavourable step. What isn't in square brackets is a gas. Each gas is the one written molecule, though some would condense or form dimers, as those of Al and Ga do strongly. Plane-wave PAW DFT, with no zero-point terms. Learned potentials proposed the structures, r²SCAN+rVV10 converged them, and any other method is a single point on those. RPBE has no dispersion term, so can put a state that dispersion binds, as it does a large adsorbed molecule, far too high. This sort missed our check against the temperatures at which chlorosilanes and TiCl₄ begin to etch fluoride powders, which tests only an order. Over 17 cases, the energy of an atom's whole removal from one flat face in r²SCAN+rVV10 put 28 of 38 like pairs (74%) in the measured order, where the mark was 75% and chance gives 50%. Those cases rest on seven slabs, and no other ligand or sort of surface was tested. With two or more ligands on the atom, one search alone can miss a far lower form. "], "members": [{"member": "1", "note": "[surface] + HCl → [Zr with 1 Cl] + HF. It starts from a rebuilt surface, 0.85 eV below the prepared one in r²SCAN+rVV10, in which the Zr atom has already come out onto the surface, 6.4 Å from its site, and has 6 F as neighbours. An O and an F have also traded sites 8 Å from that atom, which gives 0.2 eV of that gain. The whole face can rebuild to a lower form. Its own record lists a doubt.", "r²SCAN+rVV10": 0.23, "HSE06-D3(BJ)": 0.15, "rev-vdW-DF2": 0.26, "RPBE": 0.33, "ωB97M-V": 0.23}, {"member": "2", "note": "[Zr with 1 Cl] + HCl → [Zr with 2 Cl] + HF. It starts from a rebuilt surface, 0.85 eV below the prepared one in r²SCAN+rVV10, in which the Zr atom has already come out onto the surface, 6.4 Å from its site, and has 6 F as neighbours. An O and an F have also traded sites 8 Å from that atom, which gives 0.2 eV of that gain. The whole face can rebuild to a lower form. Its own record lists a doubt.", "r²SCAN+rVV10": 0.25, "HSE06-D3(BJ)": 0.16, "rev-vdW-DF2": 0.27, "RPBE": 0.35, "ωB97M-V": 0.26}, {"member": "3", "note": "[Zr with 2 Cl] + HCl → [Zr with 3 Cl] + HF. It starts from a rebuilt surface, 0.85 eV below the prepared one in r²SCAN+rVV10, in which the Zr atom has already come out onto the surface, 6.4 Å from its site, and has 6 F as neighbours. An O and an F have also traded sites 8 Å from that atom, which gives 0.2 eV of that gain. The whole face can rebuild to a lower form. Its own record lists a doubt.", "r²SCAN+rVV10": 0.26, "HSE06-D3(BJ)": 0.16, "rev-vdW-DF2": 0.27, "RPBE": 0.34, "ωB97M-V": 0.27}, {"member": "4", "note": "[Zr with 3 Cl] + HCl → [Zr with 4 Cl] + HF. It starts from a rebuilt surface, 0.85 eV below the prepared one in r²SCAN+rVV10, in which the Zr atom has already come out onto the surface, 6.4 Å from its site, and has 6 F as neighbours. An O and an F have also traded sites 8 Å from that atom, which gives 0.2 eV of that gain. The whole face can rebuild to a lower form. Its own record lists a doubt.", "r²SCAN+rVV10": 0.49, "HSE06-D3(BJ)": 0.34, "rev-vdW-DF2": 0.46, "RPBE": 0.6, "ωB97M-V": 0.48}], "agreement": {"margin": 0.03, "all methods but RPBE": {"on_each_member's_sign": {"agree": 4, "disagree": 0}, "on_each_pair's_order": {"agree": 3, "disagree": 0, "too_close_to_tell": 3}}, "all methods": {"on_each_member's_sign": {"agree": 4, "disagree": 0}, "on_each_pair's_order": {"agree": 3, "disagree": 0, "too_close_to_tell": 3}}, "HSE06-D3(BJ) against r²SCAN+rVV10": {"on_each_member's_sign": {"agree": 4, "disagree": 0}, "on_each_pair's_order": {"agree": 3, "disagree": 0, "too_close_to_tell": 3}, "mean_difference": -0.105, "mean_absolute_difference_as_percent_of_the_mean_size": 34.1, "mean_absolute_difference_in_changes_between_members_as_percent_of_their_mean_size": 27.8}, "rev-vdW-DF2 against r²SCAN+rVV10": {"on_each_member's_sign": {"agree": 4, "disagree": 0}, "on_each_pair's_order": {"agree": 3, "disagree": 0, "too_close_to_tell": 3}, "mean_difference": 0.0075, "mean_absolute_difference_as_percent_of_the_mean_size": 7.3, "mean_absolute_difference_in_changes_between_members_as_percent_of_their_mean_size": 24.1}, "ωB97M-V against r²SCAN+rVV10": {"on_each_member's_sign": {"agree": 4, "disagree": 0}, "on_each_pair's_order": {"agree": 3, "disagree": 0, "too_close_to_tell": 3}, "mean_difference": 0.0025, "mean_absolute_difference_as_percent_of_the_mean_size": 2.4, "mean_absolute_difference_in_changes_between_members_as_percent_of_their_mean_size": 8.9}, "RPBE against r²SCAN+rVV10": {"on_each_member's_sign": {"agree": 4, "disagree": 0}, "on_each_pair's_order": {"agree": 3, "disagree": 0, "too_close_to_tell": 3}, "mean_difference": 0.0975, "mean_absolute_difference_as_percent_of_the_mean_size": 31.7, "mean_absolute_difference_in_changes_between_members_as_percent_of_their_mean_size": 11.4}}}, {"quantity": "the energy for the atom to leave with its ligands, in eV", "methods_and_checks": ["A model of a step in thermal atomic layer etching. Materials and reagents are varied systematically, so this pair needn't be a known or workable etch. Each value is the energy of its equation's right side less the left, so a large positive one is a very unfavourable step. What isn't in square brackets is a gas. Each gas is the one written molecule, though some would condense or form dimers, as those of Al and Ga do strongly. Plane-wave PAW DFT, with no zero-point terms. Learned potentials proposed the structures, r²SCAN+rVV10 converged them, and any other method is a single point on those. RPBE has no dispersion term, so can put a state that dispersion binds, as it does a large adsorbed molecule, far too high. This sort missed our check against the temperatures at which chlorosilanes and TiCl₄ begin to etch fluoride powders, which tests only an order. Over 17 cases, the energy of an atom's whole removal from one flat face in r²SCAN+rVV10 put 28 of 38 like pairs (74%) in the measured order, where the mark was 75% and chance gives 50%. Those cases rest on seven slabs, and no other ligand or sort of surface was tested. With two or more ligands on the atom, one search alone can miss a far lower form. "], "members": [{"member": "1", "note": "[Zr with 1 Cl] → [vacancy] + ZrF₃Cl. It starts from a rebuilt surface, 0.85 eV below the prepared one in r²SCAN+rVV10, in which the Zr atom has already come out onto the surface, 6.4 Å from its site, and has 6 F as neighbours. An O and an F have also traded sites 8 Å from that atom, which gives 0.2 eV of that gain. The whole face can rebuild to a lower form. Its own record lists a doubt.", "r²SCAN+rVV10": 2.63, "HSE06-D3(BJ)": 2.46, "rev-vdW-DF2": 2.06, "RPBE": 0.79, "ωB97M-V": 2.69}, {"member": "2", "note": "[Zr with 2 Cl] → [vacancy] + ZrF₂Cl₂. It starts from a rebuilt surface, 0.85 eV below the prepared one in r²SCAN+rVV10, in which the Zr atom has already come out onto the surface, 6.4 Å from its site, and has 6 F as neighbours. An O and an F have also traded sites 8 Å from that atom, which gives 0.2 eV of that gain. The whole face can rebuild to a lower form. Its own record lists a doubt.", "r²SCAN+rVV10": 2.57, "HSE06-D3(BJ)": 2.45, "rev-vdW-DF2": 2.02, "RPBE": 0.68, "ωB97M-V": 2.65}, {"member": "3", "note": "[Zr with 3 Cl] → [vacancy] + ZrFCl₃. It starts from a rebuilt surface, 0.85 eV below the prepared one in r²SCAN+rVV10, in which the Zr atom has already come out onto the surface, 6.4 Å from its site, and has 6 F as neighbours. An O and an F have also traded sites 8 Å from that atom, which gives 0.2 eV of that gain. The whole face can rebuild to a lower form. Its own record lists a doubt.", "r²SCAN+rVV10": 2.51, "HSE06-D3(BJ)": 2.43, "rev-vdW-DF2": 1.98, "RPBE": 0.59, "ωB97M-V": 2.6}, {"member": "4", "note": "[Zr with 4 Cl] → [vacancy] + ZrCl₄. It starts from a rebuilt surface, 0.85 eV below the prepared one in r²SCAN+rVV10, in which the Zr atom has already come out onto the surface, 6.4 Å from its site, and has 6 F as neighbours. An O and an F have also traded sites 8 Å from that atom, which gives 0.2 eV of that gain. The whole face can rebuild to a lower form. Its own record lists a doubt.", "r²SCAN+rVV10": 2.22, "HSE06-D3(BJ)": 2.21, "rev-vdW-DF2": 1.73, "RPBE": 0.23, "ωB97M-V": 2.34}], "agreement": {"margin": 0.03, "all methods but RPBE": {"on_each_member's_sign": {"agree": 4, "disagree": 0}, "on_each_pair's_order": {"agree": 3, "disagree": 0, "too_close_to_tell": 3}}, "all methods": {"on_each_member's_sign": {"agree": 4, "disagree": 0}, "on_each_pair's_order": {"agree": 3, "disagree": 0, "too_close_to_tell": 3}}, "HSE06-D3(BJ) against r²SCAN+rVV10": {"on_each_member's_sign": {"agree": 4, "disagree": 0}, "on_each_pair's_order": {"agree": 3, "disagree": 0, "too_close_to_tell": 3}, "mean_difference": -0.095, "mean_absolute_difference_as_percent_of_the_mean_size": 3.8, "mean_absolute_difference_in_changes_between_members_as_percent_of_their_mean_size": 40.3}, "rev-vdW-DF2 against r²SCAN+rVV10": {"on_each_member's_sign": {"agree": 4, "disagree": 0}, "on_each_pair's_order": {"agree": 6, "disagree": 0}, "mean_difference": -0.535, "mean_absolute_difference_as_percent_of_the_mean_size": 21.6, "mean_absolute_difference_in_changes_between_members_as_percent_of_their_mean_size": 20.2}, "ωB97M-V against r²SCAN+rVV10": {"on_each_member's_sign": {"agree": 4, "disagree": 0}, "on_each_pair's_order": {"agree": 6, "disagree": 0}, "mean_difference": 0.0875, "mean_absolute_difference_as_percent_of_the_mean_size": 3.5, "mean_absolute_difference_in_changes_between_members_as_percent_of_their_mean_size": 14.7}, "RPBE against r²SCAN+rVV10": {"on_each_member's_sign": {"agree": 4, "disagree": 0}, "on_each_pair's_order": {"agree": 6, "disagree": 0}, "mean_difference": -1.91, "mean_absolute_difference_as_percent_of_the_mean_size": 76.9, "mean_absolute_difference_in_changes_between_members_as_percent_of_their_mean_size": 37.2}}}, {"quantity": "the energy of the whole removal from this site, in eV", "methods_and_checks": ["A model of a step in thermal atomic layer etching. Materials and reagents are varied systematically, so this pair needn't be a known or workable etch. Each value is the energy of its equation's right side less the left, so a large positive one is a very unfavourable step. What isn't in square brackets is a gas. Each gas is the one written molecule, though some would condense or form dimers, as those of Al and Ga do strongly. Plane-wave PAW DFT, with no zero-point terms. Learned potentials proposed the structures, r²SCAN+rVV10 converged them, and any other method is a single point on those. RPBE has no dispersion term, so can put a state that dispersion binds, as it does a large adsorbed molecule, far too high. This sort missed our check against the temperatures at which chlorosilanes and TiCl₄ begin to etch fluoride powders, which tests only an order. Over 17 cases, the energy of an atom's whole removal from one flat face in r²SCAN+rVV10 put 28 of 38 like pairs (74%) in the measured order, where the mark was 75% and chance gives 50%. Those cases rest on seven slabs, and no other ligand or sort of surface was tested. With two or more ligands on the atom, one search alone can miss a far lower form. "], "members": [{"member": "1", "note": "[surface] + HCl → [vacancy] + ZrF₃Cl + HF. It starts from a rebuilt surface, 0.85 eV below the prepared one in r²SCAN+rVV10, in which the Zr atom has already come out onto the surface, 6.4 Å from its site, and has 6 F as neighbours. An O and an F have also traded sites 8 Å from that atom, which gives 0.2 eV of that gain. The whole face can rebuild to a lower form. Its own record lists a doubt.", "r²SCAN+rVV10": 2.85, "HSE06-D3(BJ)": 2.61, "rev-vdW-DF2": 2.33, "RPBE": 1.12, "ωB97M-V": 2.92}, {"member": "2", "note": "[surface] + 2 HCl → [vacancy] + ZrF₂Cl₂ + 2 HF. It starts from a rebuilt surface, 0.85 eV below the prepared one in r²SCAN+rVV10, in which the Zr atom has already come out onto the surface, 6.4 Å from its site, and has 6 F as neighbours. An O and an F have also traded sites 8 Å from that atom, which gives 0.2 eV of that gain. The whole face can rebuild to a lower form. Its own record lists a doubt.", "r²SCAN+rVV10": 3.05, "HSE06-D3(BJ)": 2.76, "rev-vdW-DF2": 2.55, "RPBE": 1.37, "ωB97M-V": 3.14}, {"member": "3", "note": "[surface] + 3 HCl → [vacancy] + ZrFCl₃ + 3 HF. It starts from a rebuilt surface, 0.85 eV below the prepared one in r²SCAN+rVV10, in which the Zr atom has already come out onto the surface, 6.4 Å from its site, and has 6 F as neighbours. An O and an F have also traded sites 8 Å from that atom, which gives 0.2 eV of that gain. The whole face can rebuild to a lower form. Its own record lists a doubt.", "r²SCAN+rVV10": 3.25, "HSE06-D3(BJ)": 2.89, "rev-vdW-DF2": 2.77, "RPBE": 1.61, "ωB97M-V": 3.36}, {"member": "4", "note": "[surface] + 4 HCl → [vacancy] + ZrCl₄ + 4 HF. It starts from a rebuilt surface, 0.85 eV below the prepared one in r²SCAN+rVV10, in which the Zr atom has already come out onto the surface, 6.4 Å from its site, and has 6 F as neighbours. An O and an F have also traded sites 8 Å from that atom, which gives 0.2 eV of that gain. The whole face can rebuild to a lower form. Its own record lists a doubt.", "r²SCAN+rVV10": 3.44, "HSE06-D3(BJ)": 3.02, "rev-vdW-DF2": 2.98, "RPBE": 1.86, "ωB97M-V": 3.58}], "agreement": {"margin": 0.03, "all methods but RPBE": {"on_each_member's_sign": {"agree": 4, "disagree": 0}, "on_each_pair's_order": {"agree": 6, "disagree": 0}}, "all methods": {"on_each_member's_sign": {"agree": 4, "disagree": 0}, "on_each_pair's_order": {"agree": 6, "disagree": 0}}, "HSE06-D3(BJ) against r²SCAN+rVV10": {"on_each_member's_sign": {"agree": 4, "disagree": 0}, "on_each_pair's_order": {"agree": 6, "disagree": 0}, "mean_difference": -0.328, "mean_absolute_difference_as_percent_of_the_mean_size": 10.4, "mean_absolute_difference_in_changes_between_members_as_percent_of_their_mean_size": 31.0}, "rev-vdW-DF2 against r²SCAN+rVV10": {"on_each_member's_sign": {"agree": 4, "disagree": 0}, "on_each_pair's_order": {"agree": 6, "disagree": 0}, "mean_difference": -0.49, "mean_absolute_difference_as_percent_of_the_mean_size": 15.6, "mean_absolute_difference_in_changes_between_members_as_percent_of_their_mean_size": 10.2}, "ωB97M-V against r²SCAN+rVV10": {"on_each_member's_sign": {"agree": 4, "disagree": 0}, "on_each_pair's_order": {"agree": 6, "disagree": 0}, "mean_difference": 0.103, "mean_absolute_difference_as_percent_of_the_mean_size": 3.3, "mean_absolute_difference_in_changes_between_members_as_percent_of_their_mean_size": 11.7}, "RPBE against r²SCAN+rVV10": {"on_each_member's_sign": {"agree": 4, "disagree": 0}, "on_each_pair's_order": {"agree": 6, "disagree": 0}, "mean_difference": -1.66, "mean_absolute_difference_as_percent_of_the_mean_size": 52.7, "mean_absolute_difference_in_changes_between_members_as_percent_of_their_mean_size": 24.9}}}, {"quantity": "the energy to take up the last ligand from another reagent, in eV", "methods_and_checks": ["A model of a step in thermal atomic layer etching. Materials and reagents are varied systematically, so this pair needn't be a known or workable etch. Each value is the energy of its equation's right side less the left, so a large positive one is a very unfavourable step. What isn't in square brackets is a gas. Each gas is the one written molecule, though some would condense or form dimers, as those of Al and Ga do strongly. Plane-wave PAW DFT, with no zero-point terms. Learned potentials proposed the structures, r²SCAN+rVV10 converged them, and any other method is a single point on those. RPBE has no dispersion term, so can put a state that dispersion binds, as it does a large adsorbed molecule, far too high. This sort missed our check against the temperatures at which chlorosilanes and TiCl₄ begin to etch fluoride powders, which tests only an order. Over 17 cases, the energy of an atom's whole removal from one flat face in r²SCAN+rVV10 put 28 of 38 like pairs (74%) in the measured order, where the mark was 75% and chance gives 50%. Those cases rest on seven slabs, and no other ligand or sort of surface was tested. With two or more ligands on the atom, one search alone can miss a far lower form. "], "members": [{"member": "1", "note": "[surface] + SiCl₄ → [Zr with 1 Cl] + SiFCl₃. It starts from a rebuilt surface, 0.85 eV below the prepared one in r²SCAN+rVV10, in which the Zr atom has already come out onto the surface, 6.4 Å from its site, and has 6 F as neighbours. An O and an F have also traded sites 8 Å from that atom, which gives 0.2 eV of that gain. The whole face can rebuild to a lower form. Its own record lists a doubt.", "r²SCAN+rVV10": -0.32, "HSE06-D3(BJ)": -0.29, "rev-vdW-DF2": -0.22, "RPBE": -0.13, "ωB97M-V": -0.29}, {"member": "2", "note": "[Zr with 1 Cl] + SiCl₄ → [Zr with 2 Cl] + SiFCl₃. It starts from a rebuilt surface, 0.85 eV below the prepared one in r²SCAN+rVV10, in which the Zr atom has already come out onto the surface, 6.4 Å from its site, and has 6 F as neighbours. An O and an F have also traded sites 8 Å from that atom, which gives 0.2 eV of that gain. The whole face can rebuild to a lower form. Its own record lists a doubt.", "r²SCAN+rVV10": -0.29, "HSE06-D3(BJ)": -0.28, "rev-vdW-DF2": -0.21, "RPBE": -0.11, "ωB97M-V": -0.26}, {"member": "3", "note": "[Zr with 2 Cl] + SiCl₄ → [Zr with 3 Cl] + SiFCl₃. It starts from a rebuilt surface, 0.85 eV below the prepared one in r²SCAN+rVV10, in which the Zr atom has already come out onto the surface, 6.4 Å from its site, and has 6 F as neighbours. An O and an F have also traded sites 8 Å from that atom, which gives 0.2 eV of that gain. The whole face can rebuild to a lower form. Its own record lists a doubt.", "r²SCAN+rVV10": -0.28, "HSE06-D3(BJ)": -0.27, "rev-vdW-DF2": -0.21, "RPBE": -0.12, "ωB97M-V": -0.25}, {"member": "4", "note": "[Zr with 3 Cl] + SiCl₄ → [Zr with 4 Cl] + SiFCl₃. It starts from a rebuilt surface, 0.85 eV below the prepared one in r²SCAN+rVV10, in which the Zr atom has already come out onto the surface, 6.4 Å from its site, and has 6 F as neighbours. An O and an F have also traded sites 8 Å from that atom, which gives 0.2 eV of that gain. The whole face can rebuild to a lower form. Its own record lists a doubt.", "r²SCAN+rVV10": -0.06, "HSE06-D3(BJ)": -0.09, "rev-vdW-DF2": -0.02, "RPBE": 0.13, "ωB97M-V": -0.05}], "agreement": {"margin": 0.03, "all methods but RPBE": {"on_each_member's_sign": {"agree": 3, "disagree": 0, "too_close_to_tell": 1}, "on_each_pair's_order": {"agree": 3, "disagree": 0, "too_close_to_tell": 3}}, "all methods": {"on_each_member's_sign": {"agree": 3, "disagree": 1}, "on_each_pair's_order": {"agree": 3, "disagree": 0, "too_close_to_tell": 3}}, "HSE06-D3(BJ) against r²SCAN+rVV10": {"on_each_member's_sign": {"agree": 4, "disagree": 0}, "on_each_pair's_order": {"agree": 3, "disagree": 0, "too_close_to_tell": 3}, "mean_difference": 0.005, "mean_absolute_difference_as_percent_of_the_mean_size": 8.4, "mean_absolute_difference_in_changes_between_members_as_percent_of_their_mean_size": 22.8}, "rev-vdW-DF2 against r²SCAN+rVV10": {"on_each_member's_sign": {"agree": 3, "disagree": 0, "too_close_to_tell": 1}, "on_each_pair's_order": {"agree": 3, "disagree": 0, "too_close_to_tell": 3}, "mean_difference": 0.0725, "mean_absolute_difference_as_percent_of_the_mean_size": 30.5, "mean_absolute_difference_in_changes_between_members_as_percent_of_their_mean_size": 24.1}, "ωB97M-V against r²SCAN+rVV10": {"on_each_member's_sign": {"agree": 4, "disagree": 0}, "on_each_pair's_order": {"agree": 4, "disagree": 0, "too_close_to_tell": 2}, "mean_difference": 0.025, "mean_absolute_difference_as_percent_of_the_mean_size": 10.5, "mean_absolute_difference_in_changes_between_members_as_percent_of_their_mean_size": 7.6}, "RPBE against r²SCAN+rVV10": {"on_each_member's_sign": {"agree": 3, "disagree": 1}, "on_each_pair's_order": {"agree": 3, "disagree": 0, "too_close_to_tell": 3}, "mean_difference": 0.18, "mean_absolute_difference_as_percent_of_the_mean_size": 75.8, "mean_absolute_difference_in_changes_between_members_as_percent_of_their_mean_size": 12.7}}}, {"quantity": "the energy of the whole removal from this site by that reagent, in eV", "methods_and_checks": ["A model of a step in thermal atomic layer etching. Materials and reagents are varied systematically, so this pair needn't be a known or workable etch. Each value is the energy of its equation's right side less the left, so a large positive one is a very unfavourable step. What isn't in square brackets is a gas. Each gas is the one written molecule, though some would condense or form dimers, as those of Al and Ga do strongly. Plane-wave PAW DFT, with no zero-point terms. Learned potentials proposed the structures, r²SCAN+rVV10 converged them, and any other method is a single point on those. RPBE has no dispersion term, so can put a state that dispersion binds, as it does a large adsorbed molecule, far too high. This sort missed our check against the temperatures at which chlorosilanes and TiCl₄ begin to etch fluoride powders, which tests only an order. Over 17 cases, the energy of an atom's whole removal from one flat face in r²SCAN+rVV10 put 28 of 38 like pairs (74%) in the measured order, where the mark was 75% and chance gives 50%. Those cases rest on seven slabs, and no other ligand or sort of surface was tested. With two or more ligands on the atom, one search alone can miss a far lower form. "], "members": [{"member": "1", "note": "[surface] + SiCl₄ → [vacancy] + ZrF₃Cl + SiFCl₃. It starts from a rebuilt surface, 0.85 eV below the prepared one in r²SCAN+rVV10, in which the Zr atom has already come out onto the surface, 6.4 Å from its site, and has 6 F as neighbours. An O and an F have also traded sites 8 Å from that atom, which gives 0.2 eV of that gain. The whole face can rebuild to a lower form. Its own record lists a doubt.", "r²SCAN+rVV10": 2.31, "HSE06-D3(BJ)": 2.18, "rev-vdW-DF2": 1.85, "RPBE": 0.66, "ωB97M-V": 2.4}, {"member": "2", "note": "[surface] + 2 SiCl₄ → [vacancy] + ZrF₂Cl₂ + 2 SiFCl₃. It starts from a rebuilt surface, 0.85 eV below the prepared one in r²SCAN+rVV10, in which the Zr atom has already come out onto the surface, 6.4 Å from its site, and has 6 F as neighbours. An O and an F have also traded sites 8 Å from that atom, which gives 0.2 eV of that gain. The whole face can rebuild to a lower form. Its own record lists a doubt.", "r²SCAN+rVV10": 1.96, "HSE06-D3(BJ)": 1.89, "rev-vdW-DF2": 1.59, "RPBE": 0.44, "ωB97M-V": 2.1}, {"member": "3", "note": "[surface] + 3 SiCl₄ → [vacancy] + ZrFCl₃ + 3 SiFCl₃. It starts from a rebuilt surface, 0.85 eV below the prepared one in r²SCAN+rVV10, in which the Zr atom has already come out onto the surface, 6.4 Å from its site, and has 6 F as neighbours. An O and an F have also traded sites 8 Å from that atom, which gives 0.2 eV of that gain. The whole face can rebuild to a lower form. Its own record lists a doubt.", "r²SCAN+rVV10": 1.62, "HSE06-D3(BJ)": 1.59, "rev-vdW-DF2": 1.33, "RPBE": 0.23, "ωB97M-V": 1.8}, {"member": "4", "note": "[surface] + 4 SiCl₄ → [vacancy] + ZrCl₄ + 4 SiFCl₃. It starts from a rebuilt surface, 0.85 eV below the prepared one in r²SCAN+rVV10, in which the Zr atom has already come out onto the surface, 6.4 Å from its site, and has 6 F as neighbours. An O and an F have also traded sites 8 Å from that atom, which gives 0.2 eV of that gain. The whole face can rebuild to a lower form. Its own record lists a doubt.", "r²SCAN+rVV10": 1.27, "HSE06-D3(BJ)": 1.28, "rev-vdW-DF2": 1.06, "RPBE": 0.01, "ωB97M-V": 1.5}], "agreement": {"margin": 0.03, "all methods but RPBE": {"on_each_member's_sign": {"agree": 4, "disagree": 0}, "on_each_pair's_order": {"agree": 6, "disagree": 0}}, "all methods": {"on_each_member's_sign": {"agree": 3, "disagree": 0, "too_close_to_tell": 1}, "on_each_pair's_order": {"agree": 6, "disagree": 0}}, "HSE06-D3(BJ) against r²SCAN+rVV10": {"on_each_member's_sign": {"agree": 4, "disagree": 0}, "on_each_pair's_order": {"agree": 6, "disagree": 0}, "mean_difference": -0.055, "mean_absolute_difference_as_percent_of_the_mean_size": 3.4, "mean_absolute_difference_in_changes_between_members_as_percent_of_their_mean_size": 13.3}, "rev-vdW-DF2 against r²SCAN+rVV10": {"on_each_member's_sign": {"agree": 4, "disagree": 0}, "on_each_pair's_order": {"agree": 6, "disagree": 0}, "mean_difference": -0.332, "mean_absolute_difference_as_percent_of_the_mean_size": 18.6, "mean_absolute_difference_in_changes_between_members_as_percent_of_their_mean_size": 24.0}, "ωB97M-V against r²SCAN+rVV10": {"on_each_member's_sign": {"agree": 4, "disagree": 0}, "on_each_pair's_order": {"agree": 6, "disagree": 0}, "mean_difference": 0.16, "mean_absolute_difference_as_percent_of_the_mean_size": 8.9, "mean_absolute_difference_in_changes_between_members_as_percent_of_their_mean_size": 13.3}, "RPBE against r²SCAN+rVV10": {"on_each_member's_sign": {"agree": 3, "disagree": 0, "too_close_to_tell": 1}, "on_each_pair's_order": {"agree": 6, "disagree": 0}, "mean_difference": -1.46, "mean_absolute_difference_as_percent_of_the_mean_size": 81.3, "mean_absolute_difference_in_changes_between_members_as_percent_of_their_mean_size": 37.6}}}]}